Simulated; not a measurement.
{"formula": "HfOsAs", "space_group": "P-62m", "property": "Mössbauer parameters", "of": {"nucleus": "189Os"}, "method": {"name": "r²SCAN", "program": "dft", "known_error": "These runs use's own PAW data, which differ from the ground state's."}, "notes": ["The parameters are for atoms at rest. Velocities are for the γ ray of 36.2 keV. The coupling is eQVzz, for the ground level's tabulated quadrupole moment Q of +860 mb (Stone, IAEA, INDC(NDS)-0833, 2021).", "The isomer shift is against a source of ¹⁸⁹Ir, from the density at the nucleus by a straight line that is fitted to the measured shifts of 5 sites. So few sites, none of them in an alloy, make the known error itself unsure, and three of them are complex ions, which we calculated in salts of our own choice. We haven't compared this nucleus's calculated couplings with measured ones.", "Spin–orbit coupling is left out, which can move the gradients at and beside Hf and Os. In our tests it moved some heavy elements' by next to nothing, and Bi's in Bi₂Se₃ by over half."], "caution": "Some of these results are doubtful; see the notes after them.", "values": {"sites": {"Os": {"isomer_shift_mm_per_s": 0.72, "quadrupole_coupling_mm_per_s": 1.72, "Vzz_1e21_V_per_m2": 2.41, "asymmetry": 0.76, "Vzz_axis": "at right angles to c"}}}, "structure": {"cell": {"a": 6.534, "c": 3.956}, "sites": [["Hf", "3f", 0.4207, 0, 0], ["Os", "3g", 0.7534, 0, 0.5], ["As", "1a", 0, 0, 0], ["As", "2d", "1/3", "2/3", 0.5]], "relaxed_in": "r²SCAN", "starting_structure": "a calculated one from the Materials Project"}, "ground_state": {"method": "r²SCAN", "program": "dft", "energy_above_hull_meV_per_atom": 147, "magnetic_order": "none"}, "notes_on_the_results": {"notes": ["At Os, a coarser mesh of k-points changes the quadrupole coupling by 0.14 mm/s.", "By Löwdin's projections in the DFT code, Os's d orbitals hold 7.23 electrons, and dxy + dx²−y² − (dxz + dyz)/2 − dz² is +0.20, with z along the axis of Vzz. These counts move charge from anions to cations, so they compare only between sites with like neighbours, and to about 0.03 electron. A positive imbalance makes Vzz more positive, but uneven p orbitals, which aren't counted, often outweigh it."]}, "run_times": {"this_property": ["r²SCAN single point with electric field gradients (9 atoms, 3,549 k-points): 3.2 min on 4 vCPUs (Intel Xeon).", "r²SCAN single point with electric field gradients on a coarser k-mesh as a check (9 atoms, 1,600 k-points): 2.1 min on 4 vCPUs (Intel Xeon).", "r²SCAN single point (9 atoms, 832 k-points): 46 s on 4 vCPUs (AMD EPYC).", "Together these used 24 vCPU-minutes."]}}